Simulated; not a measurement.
{"formula": "Ni20Sn3B6", "space_group": "Fm-3m", "property": "relaxed structure and formation energy", "method": {"name": "r²SCAN", "program": "dft", "known_error": "On alloys and other crystals with few anions or none in our tests, it missed measured formation enthalpies by 0.05 eV per atom and volumes by 1.5% on average. Its competing phases and elements may have used one too. Put on one zero, their energies agreed within 0.13 meV per atom in nine of ten, but about one magnetic run in fifty ended in another state."}, "notes": ["A learned potential took the relaxation's first steps, and DFT finished it. No distortion of lower symmetry was looked for, except any that an order of spins or orbitals brings, so the crystal may be unstable against one.", "The values with spin–orbit coupling rest on a further run, with no atom moved. All the others leave it out.", "The hull is built from a list of measured and predicted phases of these elements, in the same method. Most of those were relaxed by a learned potential and then loosely by DFT, which in a few left the potential's cell as it was.", "In our tests the cohesive energies of 22 transition metals missed by 0.4 eV per atom on average, and a compound carries its elements' errors in proportion.", "The states at the Fermi level are averaged over about 0.1 eV.", "A label such as Ni1 counts that element's sites, in the structure's order.", "Our list of phases has no other structure of this formula, so none was compared.", "r²SCAN puts grey tin, the reference for Sn, about 0.1 eV per atom too far below white tin, the metal (against the real difference in Mehl et al., arXiv:2010.07168). So a metal's formation energy can be about 0.1 eV too high for each Sn atom, as our fit to measured intermetallics also finds, with a wide scatter. That changes its energy above the hull only where elemental Sn is a competing phase."], "values": {"formation_energy_eV_per_atom": -0.252, "energy_above_hull_meV_per_atom": 11, "cohesive_energy_eV_per_atom": 5.08, "band_gap_eV": 0.0, "states_at_fermi_level_per_eV_per_atom": 0.65, "unenhanced_sommerfeld_coefficient_mJ_per_K2_per_mol_of_atoms": 1.54, "density_g_per_cm3": 8.95, "volume_Å3_per_atom": 10.21, "magnetic_order": "none", "formation_energy_with_spin_orbit_eV_per_atom": -0.251, "band_gap_with_spin_orbit_eV": 0.0, "states_at_fermi_level_with_spin_orbit_per_eV_per_atom": 0.65, "dimensions_of_bonding": 3, "is_polar": false, "nearest_neighbours_Å": {"Ni–B": 2.07, "Ni–Sn": 2.48}, "neighbours": {"Ni1": "3 B at 2.07 Å, 9 Ni (3 at 2.42 and 6 at 2.64 Å) and 1 Sn at 2.48 Å", "Ni2": "2 B at 2.12 Å (153° apart), 9 Ni (1 at 2.37, 4 at 2.55 and 4 at 2.64 Å) and 3 Sn (1 at 2.55 and 2 at 2.90 Å)", "Sn1": "12 Ni at 2.55 Å", "Sn2": "16 Ni (4 at 2.48 and 12 at 2.90 Å)", "B": "8 Ni (4 at 2.07 and 4 at 2.12 Å) [BNi₈ square antiprism]"}, "lowest_mixture_of_other_formulas": [{"formula": "Ni21Sn2B6", "space_group": "Fm-3m", "share_of_atoms": 0.667, "formation_energy_eV_per_atom": -0.261, "structure_is_from": "the Materials Project"}, {"formula": "Ni2B", "space_group": "I4/mcm", "share_of_atoms": 0.207, "formation_energy_eV_per_atom": -0.288, "structure_is_from": "the Materials Project"}, {"formula": "Ni6Sn5", "space_group": "C2/c", "share_of_atoms": 0.126, "formation_energy_eV_per_atom": -0.226, "structure_is_from": "our own calculations"}], "energy_above_that_mixture_meV_per_atom": 11}, "measured": ["Measured at an unlisted temperature: a = 10.598 Å (Zeitschrift für Metallkunde 54, 640, 1963; COD 1510790). The relaxed volume is 0.5% smaller. In the measured cell, the relaxed fractional coordinates put every atom within 0.11 Å of its measured place. One Ni atom's nearest Sn in the measured crystal lies at 2.39 Å, and in the relaxed one those two lie 2.48 Å apart. Either the calculation or the measurement may be at fault, since published coordinates are often much less sure than the cell.", "Measured: volume 10.26 Å³/atom (diffraction)."], "structure": {"cell": {"a": 10.579}, "sites": [["Ni", "32f", 0.3855, 0.3855, 0.3855], ["Ni", "48h", 0, 0.1707, 0.1707], ["Sn", "4a", 0, 0, 0], ["Sn", "8c", 0.25, 0.25, 0.25], ["B", "24e", 0.2754, 0, 0]], "relaxed_in": "r²SCAN", "before_relaxation": {"source": "a measured one from the Crystallography Open Database", "space_group": "Fm-3m", "cell": {"a": 10.598}, "sites": [["Ni", "32f", 0.38, 0.38, 0.38], ["Ni", "48h", 0, 0.17, 0.17], ["Sn", "4a", 0, 0, 0], ["Sn", "8c", 0.25, 0.25, 0.25], ["B", "24e", 0.275, 0, 0]]}}, "notes_on_the_results": {"notes": ["The formation energy is relative to ferromagnetic fcc Ni, grey Sn and α-rhombohedral B.", "The relaxed crystal is itself among the listed phases, one from the Materials Project, and the Materials Project or the COD lists a sample in its space group.", "No lower state came from starting with parallel or opposed spins."]}, "run_times": {"relaxation_and_ground_state": ["The learned potential PET-OMat, first guess at the structure, which DFT may not use (29 atoms): 11 s on 4 vCPUs (Intel Xeon).", "r²SCAN single point, 6 runs (29 atoms): from 13 s (5×5×5 k-mesh, light settings) to 37 s (5×5×5 k-mesh, spin-polarised, light settings) on 4 vCPUs (AMD EPYC), summing to 2.3 min.", "r²SCAN single point, 6 runs: from 12 s (29 atoms, 7×7×7 k-mesh) to 69 s (29 atoms, 5×5×5 k-mesh, spin-polarised, light settings) on 16 vCPUs (AMD EPYC), summing to 4.0 min.", "r²SCAN relaxation (29 atoms, 5×5×5 k-mesh, 5 steps): 13 s on 16 vCPUs (AMD EPYC).", "r²SCAN single point with band energies (29 atoms, 6×6×6 k-mesh, bands at 47 k-points): 15 s on 16 vCPUs (AMD EPYC).", "r²SCAN single point with density of states (29 atoms, 4×4×4 k-mesh, 8×8×8 k-mesh for the density of states): 13 s on 16 vCPUs (AMD EPYC).", "r²SCAN+SOC single point with density of states (29 atoms, 4×4×4 k-mesh, 8×8×8 k-mesh for the density of states): 7.6 min on 16 vCPUs (AMD EPYC).", "Together these used 3.4 vCPU-hours."]}}